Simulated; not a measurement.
{"formula": "AgAlBrCl3", "space_group": "P1", "property": "Bader charges", "method": {"name": "r²SCAN+rVV10, with Bader's analysis of the density", "program": "our DFT code", "known_error": "In our tests on over 100 crystals, our DFT code's and VASP's mean charges of an element differed by 0.01 e in the median, and by about 0.3 e at most, in perchlorates, where our DFT code's match a calculation with all the electrons."}, "notes": ["A Bader charge is not an oxidation state: in a salt it's usually smaller, and in an alloy it also counts how the atoms share the space.", "Our own script averages the atoms' charges, and gives any maximum of the density on a bond between two like atoms of a non-metal or metalloid to those atoms.", "The remaining notes are on the crystal's structure and ground state.", "r²SCAN+rVV10 puts Cu's and Ag's filled d levels too high, so such a compound's gap is typically 1 to 2 eV too narrow, and can close."], "structure": {"cell": {"a": 5.624, "b": 5.647, "c": 6.456, "alpha": 113.77, "beta": 113.99, "gamma": 92.61}, "sites": [["Ag", "1a", 0, 0, 0], ["Al", "1a", 0.2494, 0.7534, 0.4916], ["Br", "1a", 0.8549, 0.419, 0.2493], ["Cl", "1a", 0.1664, 0.1063, 0.7184], ["Cl", "1a", 0.3815, 0.8403, 0.2543], ["Cl", "1a", 0.5559, 0.6227, 0.7196]], "relaxed_in": "r²SCAN+rVV10", "starting_structure": "a calculated one from the Open Quantum Materials Database"}, "values": {"mean_charges_e": {"Ag": 0.57, "Al": 2.43, "Br": -0.69, "Cl": -0.77}, "mean_basin_volumes_Å3": {"Ag": 23.7, "Al": 4.7, "Br": 38.1, "Cl": 32.7}}, "ground_state": {"method": "r²SCAN+rVV10", "program": "our DFT code", "energy_above_hull_meV_per_atom": 49, "magnetic_order": "none"}, "run_times": {"this_property": ["Our DFT code, r²SCAN+rVV10 single point with Bader charges (6 atoms, 294 k-points): 16 s on 16 vCPUs (Intel Xeon)."]}}